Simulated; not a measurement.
{"formula": "Ca5Sn2", "space_group": "Cccm", "property": "band gap", "method": {"name": "HSE06, without phonons or spin–orbit coupling, but for the values that name the coupling", "program": "dft", "known_error": "In our tests on 27 semiconductors to which it gave under 1 eV, HSE06 missed the measured gap by 0.2 eV on average."}, "notes": ["HSE06's band edges were sought on its k-mesh, at points where the ground state's bands lie at or near their edges, and where its own levels pointed to a narrower gap. So a place that symmetry doesn't fix is usually taken from those bands, and is only rough.", "The change that spin–orbit coupling makes to the gap is from HSE06 made self-consistent with it.", "Coordinates of k are in the reciprocal axes of the conventional cell."], "caution": "The crystal's structure or ground state is in some doubt; see the notes after the results.", "values": {"band_gap_eV": 0.08, "gap_type": "indirect", "valence_top_at": "near k = (0, 1, 0.43)", "conduction_bottom_at": "near k = (0.01, 0.53, 0.01)", "least_direct_gap_eV": 0.47, "least_direct_gap_at": "near k = (0.01, 0.53, 0.01)", "band_gap_with_spin_orbit_eV": 0.08, "least_direct_gap_with_spin_orbit_eV": 0.48}, "structure": {"cell": {"a": 7.682, "b": 16.65, "c": 7.121}, "sites": [["Ca", "4a", 0, 0, 0.25], ["Ca", "8h", 0, 0.2344, 0.25], ["Ca", "8l", 0.1541, 0.4126, 0], ["Sn", "8l", 0.2508, 0.6116, 0]], "relaxed_in": "r²SCAN", "starting_structure": "a calculated one from the Alexandria database"}, "ground_state": {"method": "r²SCAN", "program": "dft", "energy_above_hull_meV_per_atom": 50, "band_gap_eV": 0.0, "band_gap_with_spin_orbit_eV": 0.0, "magnetic_order": "none"}, "notes_on_the_results": {"notes": ["The remaining notes are on the crystal's structure and ground state.", "The ground state's bands, in r²SCAN, touch or overlap only slightly, and that functional can close a real gap."]}, "run_times": {"this_property": ["HSE06 single point with band energies, 3 runs (14 atoms, 36 k-points): from 52 s (bands at 15 k-points) to 66 s (bands at 8 k-points) on 16 vCPUs (AMD EPYC), summing to 2.9 min.", "HSE06 single point with band energies, 6 runs (14 atoms): from 28 s (15 k-points, bands at 10 k-points) to 52 s (3×3×3 k-mesh, bands at 21 k-points) on 16 vCPUs (AMD EPYC), summing to 3.9 min.", "HSE06+SOC single point with band energies, 3 runs (14 atoms, 3×3×3 k-mesh): from 2.8 min (bands at 3 k-points) to 5.6 min (bands at 20 k-points) on 16 vCPUs (AMD EPYC), summing to 13 min.", "Together these used 5.4 vCPU-hours."]}}